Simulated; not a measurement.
{"formula": "SrIn2NpBr8", "space_group": "P2/m", "property": "magnetic ordering temperature, exchange couplings and magnons", "method": {"name": "r²SCAN+U (U = 1 eV on Np) fit to collinear orders' energies, with a classical Monte Carlo", "program": "The DFT code and UppASD 6.0.2", "known_error": "Our tests had too few crystals with such spins to give its error."}, "notes": ["The couplings are from the energies of collinear orders, with the relaxed crystal held. 12 runs were made, in cells of up to 24 atoms. The k-meshes have 24 to 27 points.", "The Curie–Weiss temperature is much rougher than an ordering temperature, and can have the wrong sign where couplings compete.", "With the same couplings, quantum spins S would have mean-field and Curie–Weiss temperatures (S + 1)/S times as large as these classical ones.", "With a U the couplings and magnons may still be too strong. Classical spins order too low, which can hide that in the temperature.", "The remaining notes are on the crystal's structure and ground state.", "The ground state's moments on neptunium are the spins alone, without the orbital moments that spin–orbit coupling brings. The real moments on neptunium, and their order, may be quite different, or they may vanish.", "r²SCAN+U can choose the wrong magnetic order, or give one to a crystal that really has none."], "caution": "Some of these results are doubtful; see the notes after them.", "values": {"neel_temperature_K": null}, "structure": {"cell": {"a": 7.356, "b": 8.953, "c": 7.195, "beta": 93.02}, "sites": [["Sr", "1a", 0, 0, 0], ["In", "2l", 0.5, 0.2476, 0.5], ["Np", "1b", 0, 0.5, 0], ["Br", "2m", 0.2491, 0, 0.3499], ["Br", "2n", 0.1928, 0.5, 0.3322], ["Br", "4o", 0.2265, 0.2714, 0.8721]], "relaxed_in": "r²SCAN+U (U = 1 eV on Np)", "starting_structure": "a calculated one from the Alexandria database"}, "ground_state": {"method": "r²SCAN+U", "program": "dft", "energy_above_hull_meV_per_atom": 128, "magnetic_order": "antiferromagnetic"}, "notes_on_the_results": {"notes": ["The fit is too poor for any of the figures below to be given as a value. Such a misfit comes from couplings of more than two spins, from orbitals that are filled differently in different orders, or from longer couplings than could be fitted.", "They are fitted to E = −Σ J e·e over pairs of unit vectors, so a positive J favours parallel spins. There are 3 couplings, out to 9.0 Å, which take in those of longer bonds. Of the couplings, 2 are too small to tell from none, and taken as none. The fit misses the energies by 0.60 meV per spin, where those energies span 2.0 meV per spin. The spins are Np 3.0 μB, by the orders' net moments. Spin–orbit coupling is left out, and the functional describes the f moments of Np badly, so what follows may be far from the truth.", "The chief couplings in meV, each with the first atom's number of such neighbours and how their spins lie: Np–Np −0.63 (2 at 7.36 Å, opposed).", "All of one atom's couplings add up to: Np +1.26 meV. In such a sum each counts as positive where it favours this order. In the model, parallel spins lie 1.3 meV per spin above this order, with the structure held.", "In the model this order is stable against every small turn, so no spiral, canting or other order lies lower.", "In a classical Monte Carlo (UppASD) it orders at 0.17 K, against 4.9 K in mean field. Its couplings of over a twentieth of the strongest join the spins only into chains. The Monte Carlo's figure then rests on what little holds the order together, and on the shape of the sample that was simulated, so it isn't given as a value. Whether and where the real crystal orders would also depend on quantum fluctuations and on the anisotropy, which is left out. The Curie–Weiss temperature is −4.9 K for these classical spins.", "Magnons, by UppASD's linear spin-wave theory without anisotropy: their band is 0.84 meV wide, and long waves travel at 0.94 km/s in the fastest direction. The long waves' speed in the slowest direction couldn't be settled."]}, "run_times": {"this_property": ["r²SCAN+U single point, 12 runs (24 atoms, spin-polarised): from 35 s (24 k-points) to 92 s (3×3×3 k-mesh) on 16 vCPUs (Intel Xeon), summing to 12 min.", "UppASD, classical Heisenberg Monte Carlo temperature scan with the model's ground state and spin waves (2 spins and 2 couplings per cell, supercells of some thousands of spins): 20 s on 16 vCPUs (AMD EPYC).", "Together these used 3.3 vCPU-hours."]}}